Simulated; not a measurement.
{"formula": "Sr3In2Ge", "space_group": "Cmcm", "property": "surface energy and work function", "of": {"face": "(0 2 1)", "termination": "In, with Sr at 0.11 Å and In at 1.84 Å beneath it as cut"}, "method": {"name": "r²SCAN on a slab", "program": "dft", "known_error": "In our r²SCAN tests, work functions were 0.2 eV too low on average and up to 0.7 (37 faces of 16 crystals), and five elements' mean surface energies within 21% of measurement; compounds' are untested."}, "notes": ["The surface stress is rough: in our test on one face of a metal, it went from 0.8 to 1.9 N/m with the mesh and the thickness.", "The cut isn't flat, but goes round some atoms.", "The cut breaks 11.1 Sr–In (3.54 to 3.56 Å), 11.1 Sr–Sr (4.17 Å), 2.8 Sr–Ge (3.57 Å) and 1.4 In–In (2.99 Å) bonds per nm², for the two new faces together.", "The slab is bare and stoichiometric. A learned potential (PET-OMat) chose its cut and starting positions, from which r²SCAN relaxed it. A reconstruction may have been missed, and no other thickness was tried."], "values": {"surface_energy_J_per_m2": 0.64, "work_function_eV": 3.19, "tensile_surface_stress_averaged_over_directions_N_per_m": 0.5, "outer_atoms_move_out_from_slab_middle_A": {"In": -0.04}}, "structure": {"cell": {"a": 4.738, "b": 12.307, "c": 13.867}, "sites": [["Sr", "4c", 0, 0.1457, 0.25], ["Sr", "8f", 0, 0.137, 0.5949], ["In", "8f", 0, 0.4264, 0.586], ["Ge", "4c", 0, 0.4358, 0.25]], "relaxed_in": "r²SCAN", "starting_structure": "a calculated one, made by putting other elements into a structure from the Materials Project or the Crystallography Open Database and relaxing it with the learned potential PET-OMat", "slab": {"atoms": 24, "thickness_A": 11.2, "surface_cell": {"a": 4.74, "b": 15.35, "gamma": 81.1}}}, "ground_state": {"method": "r²SCAN", "program": "dft", "energy_above_hull_meV_per_atom": 18, "magnetic_order": "none"}, "notes_on_the_results": {"notes": ["Another cut of this face gives 0.7 J/m²."]}, "run_times": {"this_property": ["The learned potential PET-OMat, first guess at the structure, which DFT may not use (12 atoms): 12 s on 4 vCPUs (AMD EPYC).", "The learned potential PET-OMat, screening and relaxations of candidate slabs, 3 runs (at most 112 atoms): from 31 s (1 face) to 3.4 min (14 faces) on 16 vCPUs, summing to 4.8 min.", "r²SCAN relaxation in a fixed cell, 4 runs (cell with vacuum): from 23 s (12 atoms, 64 k-points, 4 steps) to 2.1 min (24 atoms, 24 k-points, 5 steps) on 16 vCPUs, summing to 4.2 min.", "r²SCAN single point, 6 runs: from 10 s (12 atoms, 144 k-points, cell with vacuum) to 1.9 min (24 atoms, 48 k-points, cell with vacuum) on 16 vCPUs, summing to 4.7 min.", "r²SCAN single point (12 atoms, 528 k-points): 85 s on 4 vCPUs (Intel Xeon 6975P-C).", "Together these used 3.8 vCPU-hours.", "These runs were for 4 cuts of its faces together."]}}